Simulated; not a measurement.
{"formula": "BaMgCdCl6", "space_group": "P-31c", "property": "spin–orbit splittings at the band edges", "method": {"name": "r²SCAN with spin–orbit coupling", "program": "dft", "known_error": "In our tests on 11 semiconductors with no atom heavier than tellurium, r²SCAN's split-off energies were typically 5% under the measured ones (in Carrier and Wei, arXiv:cond-mat/0403409), while its gaps are usually too narrow, and its spin splittings have had only one test against measurement (Sakano et al., arXiv:1205.3005)."}, "notes": ["The bands, and so the gap, were made self-consistent with spin–orbit coupling, with no atom moved.", "The crystal has an inversion, which with time reversal keeps every level twofold, so no band's spins are split.", "The remaining notes are on the crystal's structure and ground state.", "The gap of a halide in r²SCAN+rVV10 is typically 25 to 35% too narrow, by our tests."], "structure": {"cell": {"a": 6.657, "c": 13.11}, "sites": [["Ba", "2b", 0, 0, 0], ["Mg", "2c", "1/3", "2/3", 0.25], ["Cd", "2d", "2/3", "1/3", 0.25], ["Cl", "12i", 0.0133, 0.3775, 0.1385]], "relaxed_in": "r²SCAN+rVV10", "starting_structure": "a calculated one from the Alexandria database"}, "values": {"r²SCAN_gap_without_the_coupling_eV": 5.13, "r²SCAN_gap_with_the_coupling_eV": 5.1, "valence_top_at": "Γ", "conduction_bottom_at": "Γ", "valence_spin_splitting_meV": 0, "valence_spin_splitting_coefficient_α_eV_Å": 0, "conduction_spin_splitting_meV": 0, "conduction_spin_splitting_coefficient_α_eV_Å": 0}, "ground_state": {"method": "r²SCAN+rVV10", "program": "dft", "energy_above_hull_meV_per_atom": 41, "magnetic_order": "none"}, "notes_on_the_results": {"notes": ["Without the coupling, neither edge is a threefold level that lies clear of the other bands, so no split-off energy is given."]}, "run_times": {"this_property": ["r²SCAN single point, 2 runs (18 atoms): 18 s (32 k-points) and 22 s (108 k-points) on 4 vCPUs (Intel Xeon).", "r²SCAN single point with band energies (18 atoms, 32 k-points, bands at 30 k-points): 9 s on 16 vCPUs (Intel Xeon).", "r²SCAN single point with band energies (18 atoms, 32 k-points, bands at 3 k-points): 16 s on 4 vCPUs (Intel Xeon).", "r²SCAN+SOC single point with band energies (18 atoms, 32 k-points, with a search for the band edges over many further k-points): 18 s on 16 vCPUs (Intel Xeon).", "Together these used 11 vCPU-minutes."]}}